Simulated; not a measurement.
{"molecule": "Rh(CO)2", "what": "The cross section and rate for the ionisation of dicarbonylrhodium by electrons, with its polarisability, in the gas", "formula": "C2O2Rh", "ligands": {"CO": "carbonyl"}, "about": "Each species is calculated as one molecule in vacuum, in its lowest form found. Molecules are chosen to fill series, and some have never been made.", "series": ["The ions of M(CO)2, in the gas", "The ions of Rh(CO)L (L neutral), in the gas", "The ions of RhL2 (L neutral), in the gas", "The ions of Rh(C2H4)₂₋ₙ(CO)ₙ, in the gas", "The ions of Rh(CO)ₙ, in the gas", "The ions of Rh(CO)₂₋ₙ(PF3)ₙ, in the gas"], "method": {"structure": "The lowest form found of the neutral, a doublet, from starts that the learned potential OrbMol-v2 proposed. It was relaxed in ωB97X-D3(BJ), in PySCF.", "cross_section": "The binary-encounter-Bethe (BEB) model of Kim and Rudd (Phys. Rev. A 50, 3954), a formula with no fitted constant, on the binding and kinetic energies of Hartree–Fock orbitals from PySCF 2.15.1. Those are in def2-TZVP. The level with the largest share (86%) of the orbital that ωB97X-D3(BJ)'s ion lacks is moved to ωB97M-V's vertical ionisation energy, as is any that lies above that, and the others keep Hartree–Fock's energies, which are often too deep. The rates depend strongly on those levels, so they're rougher than the peak. It's the total over all the ions that a collision gives, but leaves out excitation followed by autoionisation. Orbitals of like energies are listed together. Atoms beyond Ne have that basis uncontracted, and SBKJC core potentials, after Huo and Kim (Chem. Phys. Lett. 319, 576). Ionisation from those cores is left out.", "on_G₀W₀'s_levels": "The same sum, on ωB97X-D3(BJ)'s orbitals in that basis, with their binding energies from PySCF's G₀W₀ (density-fitted, by analytic continuation), and with no level moved. Each estimates a band of the photoelectron spectrum, without spin–orbit coupling, though beyond about 20 eV a real band often breaks up into satellites. Levels that DFT puts deeper than 40 eV only keep DFT's energies, and are marked so. A level's make-up is Löwdin's, in the free atoms' orbitals. Each spin has levels of its own, which only roughly stand for the ion's multiplets.", "dipole_and_polarisability": "ωB97M-V without its VV10 term, in PySCF, with all electrons in x2c-TZVPPall and diffuse functions. The polarisability is the electronic part alone, from the dipole in small static fields."}, "checks_against_measurements": ["On 1 measured peak cross section of a transition metal's compound, BEB on Hartree–Fock's levels is off by 0.30 Å² (2.0%), but that is too few to judge. BEB on G₀W₀'s levels is off by 9.7%.", "The rates, and the cross sections away from the peak, aren't checked.", "On 23 measured first photoelectron bands of transition metals' compounds (mostly closed shells), G₀W₀ is off by a mean of 0.25 eV (2.6%) and at most 0.7 eV, which passes the limit of 5% that was set beforehand. Their deeper levels aren't checked.", "On 16 measured polarisabilities (of hydrides, halides, three metallocenes and OsO4), ωB97M-V is off by a mean of 0.31 Å³ (3.6%), which passes the limit of 6% that was set beforehand, as do its trends. It had no case like this one, so this counts as unchecked."], "doubts": ["Some of these results are doubtful; see the notes after them."], "vertical_ionisation_energy_eV": {"ωB97M-V": 8.0, "PBE0-D3(BJ)": 8.22, "r²SCAN-D4": 8.35, "B2GP-PLYP-D3(BJ)": 8.44, "CCSD(T)": 8.19}, "Hartree–Fock_orbitals_[binding_eV,kinetic_eV,electrons]": [[9.1, 61.4, 2, "moved to the ionisation energy"], [9.8, 66.0, 1], [10.1, 67.9, 2], [10.9, 70.5, 2], [11.2, 68.3, 2], [17.0, 52.8, 4], [17.2, 52.8, 4], [17.8, 50.8, 3], [18.0, 57.4, 1], [21.7, 68.7, 4], [40.8, 77.6, 4], [62.7, 64.5, 4], [64.8, 64.4, 2], [100.7, 43.0, 2], [309.5, 436.2, 4], [561.7, 794.4, 4]], "BEB_cross_section_Å²": {"10 eV": 0.298, "12 eV": 0.939, "15 eV": 2.03, "20 eV": 3.86, "30 eV": 7.11, "50 eV": 10.0, "70 eV": 11.0, "100 eV": 11.1, "200 eV": 9.4, "500 eV": 5.85, "1000 eV": 3.63}, "its_peak": {"eV": 88, "Å²": 11.1}, "BEB_rate_coefficient_for_Maxwellian_electrons_m³_per_s": {"kT = 2 eV": {"value": 4.7e-16, "with_the_methods'_highest_and_lowest_ionisation_energies": [4e-16, 4.7e-16]}, "kT = 3 eV": {"value": 2.9e-15, "with_the_methods'_highest_and_lowest_ionisation_energies": [2.6e-15, 2.9e-15]}, "kT = 5 eV": {"value": 1.6e-14, "with_the_methods'_highest_and_lowest_ionisation_energies": [1.5e-14, 1.6e-14]}, "kT = 10 eV": {"value": 7.5e-14, "with_the_methods'_highest_and_lowest_ionisation_energies": [7.3e-14, 7.5e-14]}}, "on_G₀W₀'s_levels": {"G₀W₀_levels_[binding_eV,kinetic_eV,electrons,make-up]": [[8.0, 61.4, 2, "66% Rh 4d"], [8.4, 64.8, 1, "82% Rh 4d"], [9.0, 68.8, 2, "86% Rh 4d"], [9.3, 69.8, 2, "88% Rh 4d"], [9.8, 68.8, 1, "81% Rh 4d"], [10.1, 68.4, 1, "79% Rh 4d"], [15.5, 54.7, 4, "48% O 2p, 26% C 2p"], [15.7, 59.8, 1, "31% Rh 4d, 28% O 2p"], [15.8, 53.0, 6, "58% O 2p, 30% C 2p"], [16.1, 51.8, 1, "57% O 2p, 32% C 2p"], [18.9, 67.6, 4, "46% O 2p, 24% C 2s"], [34.7, 78.8, 4, "57% O 2s"], [55.8, 65.1, 4, "99% Rh 4p", "DFT's"], [56.9, 64.9, 2, "98% Rh 4p", "DFT's"], [89.4, 43.7, 2, "97% Rh 4s", "DFT's"], [282.9, 435.4, 4, "99% C 1s", "DFT's"], [525.0, 793.7, 4, "100% O 1s", "DFT's"]], "BEB_cross_section_Å²": {"10 eV": 0.558, "12 eV": 1.52, "15 eV": 2.79, "20 eV": 5.24, "30 eV": 8.93, "50 eV": 12.1, "70 eV": 13.0, "100 eV": 13.0, "200 eV": 10.8, "500 eV": 6.67, "1000 eV": 4.12}, "its_peak": {"eV": 83, "Å²": 13.1}, "BEB_rate_coefficient_for_Maxwellian_electrons_m³_per_s": {"kT = 2 eV": 7.2e-16, "kT = 3 eV": 4.3e-15, "kT = 5 eV": 2.2e-14, "kT = 10 eV": 9.6e-14}, "agreement": "Its first level, at 8.01 eV, is within 1% of ωB97M-V's vertical ionisation energy without its spin–orbit shift. Its peak is 18% above that on Hartree–Fock's levels, and its rate at kT = 3 eV is 45% above theirs."}, "in_ωB97M-V": {"dipole_moment_D": 2.61, "mean_polarisability_Å³": 9.92}, "atoms_in_ωB97X-D3(BJ)_Å": "Rh 0.000 0.000 0.000; C 1.171 1.266 -0.737; O 1.954 2.051 -1.006; C 0.572 0.040 1.785; O 1.048 0.195 2.811", "notes_on_the_results": {"doubts": ["In ωB97M-V, Rh(CO)2⁺ at the neutral's structure is a mixture of spins (⟨S²⟩ is 0.36, against 0.00 for a pure singlet), and no energy is corrected for that."]}, "run_times": ["ωB97X-D3(BJ) relaxations of a neutral species, with its vibrations, and its single points in four functionals and with spin–orbit coupling, and its ions at that structure, its Hartree–Fock orbitals and its dipole in small fields, in PySCF (5 atoms): 1,090 s on 4 vCPUs (AMD EPYC).", "ωB97X-D3(BJ) single points of a neutral and its cation, with the neutral's Hartree–Fock orbitals and G0W0 levels, in PySCF (5 atoms): 44 s on 4 vCPUs (AMD EPYC)."]}